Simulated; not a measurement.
{"series": "Pt(PF3)2*, on the clean faces of conductors", "what_changes": "the face", "about": "These values are gathered from the members' own records, and the series may have further members that aren't given here. A pair of members is compared in the methods that have both. The methods disagree on it if two put it in opposite orders, each by more than any stated margin, and it's otherwise too close to tell if one is within that margin. Signs are counted likewise. A percentage is null where the mean size is within the margin. Agreement between methods doesn't show that they're right.", "quantities": [{"quantity": "the energy of Pt(solid) + 6 HF(g) + 2 PH3(g) → Pt(PF3)2* + 6 H2(g), in eV", "methods_and_checks": ["Plane-wave PAW DFT. rev-vdW-DF2 made the structures and vibrations, from starts that learned potentials proposed, and r²SCAN+rVV10, optB88-vdW and RPBE are single points on those structures. optB88-vdW is close kin to rev-vdW-DF2, so their agreement shows little, and RPBE has no dispersion, so it binds large fragments too weakly. A star marks what is adsorbed. Each fragment is alone in its cell on a clean face, where a film that grows is crowded and rough. Energies are electronic, with no zero-point energy unless they say so. Against 9 binding energies of H, O and small molecules on Ru, Rh and Ir, derived from measurements, the mean absolute error was 0.33 eV (29% of the mean size) in rev-vdW-DF2, 0.49 (43%) in r²SCAN+rVV10, 0.33 (29%) in optB88-vdW and 0.29 (25%) in RPBE. In rev-vdW-DF2, all of them were too strong. RPBE's error is mostly that of NH₃ and two alkanes, which it binds too weakly or not at all. In rev-vdW-DF2, 7 differences between them of over 0.2 eV (0.61 on average) were 25% off, and 100% had the right sign. So rev-vdW-DF2 missed our pass mark (0.2 eV and 25%, with differences under 50% off and 85% right in sign). Trends between faces are barely tested. No measured case had a halogen, a precursor or a large ligand, or was on Mo or a compound. In all 26 whole reactions that were checked against tabulated enthalpies (of metal halides, carbonyls and RuO₄), all four methods put the way from the gaseous precursor to the film too far uphill, by a mean 1.6 to 1.9 eV a molecule (47% to 57% of the mean size). Their spread doesn't show this error, and how it's shared among the steps is unknown."], "members": [{"member": "Pt(111)", "note": "In DFT 2 of its 5 starts didn't stay whole, and the lowest of those became Pt(PF3)* + PF3*, so this minimum may be a high and short-lived one, whose energy is no guide to how strongly the face binds it.", "rev-vdW-DF2": -5.29, "r²SCAN+rVV10": -6.1, "optB88-vdW": -5.63, "RPBE": -3.66}, {"member": "PtSi(011)", "rev-vdW-DF2": -5.26, "r²SCAN+rVV10": -6.05, "optB88-vdW": -5.54, "RPBE": -3.8}], "agreement": {"margin": 0.05, "all methods but RPBE": {"on_each_member's_sign": {"agree": 2, "disagree": 0}, "on_each_pair's_order": {"agree": 0, "disagree": 0, "too_close_to_tell": 1}}, "all methods": {"on_each_member's_sign": {"agree": 2, "disagree": 0}, "on_each_pair's_order": {"agree": 0, "disagree": 1}}, "r²SCAN+rVV10 against rev-vdW-DF2": {"on_each_member's_sign": {"agree": 2, "disagree": 0}, "on_each_pair's_order": {"agree": 0, "disagree": 0, "too_close_to_tell": 1}, "mean_difference": -0.8, "mean_absolute_difference_as_percent_of_the_mean_size": 15.2, "mean_absolute_difference_in_changes_between_members_as_percent_of_their_mean_size": null}, "optB88-vdW against rev-vdW-DF2": {"on_each_member's_sign": {"agree": 2, "disagree": 0}, "on_each_pair's_order": {"agree": 0, "disagree": 0, "too_close_to_tell": 1}, "mean_difference": -0.31, "mean_absolute_difference_as_percent_of_the_mean_size": 5.9, "mean_absolute_difference_in_changes_between_members_as_percent_of_their_mean_size": null}, "RPBE against rev-vdW-DF2": {"on_each_member's_sign": {"agree": 2, "disagree": 0}, "on_each_pair's_order": {"agree": 0, "disagree": 0, "too_close_to_tell": 1}, "mean_difference": 1.54, "mean_absolute_difference_as_percent_of_the_mean_size": 29.3, "mean_absolute_difference_in_changes_between_members_as_percent_of_their_mean_size": null}}}]}